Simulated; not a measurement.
{"formula": "MgGa2Al", "space_group": "P4/mmm", "property": "orbital make-up of the electronic states", "method": {"name": "r²SCAN, with Löwdin's projections of the states", "program": "our DFT code", "known_error": "In our tests on 61 crystals, our DFT code and VASP agreed within 0.05 eV on a centre and 1 point on a share nine times in ten, but another choice of orbitals often changes a share by 10 to 60% of itself, and typically moves a centre by 0.1 eV, or by 0.3 for an early metal's d and 0.7 for a metal's p."}, "notes": ["Our DFT code projects the states on free atoms' orbitals, made orthogonal by Löwdin's method, and our own script averages over energy, so counts and shares are approximate.", "A shell's centre is the mean energy of the middle 80% of its filled states, over all its element's atoms, and its marks are the means around their 10% and 90% points. Its count includes its share of the bonds, so a formally empty shell has one too.", "Energies are from the Fermi level, and states are counted down to −17 eV. A shell may have gaps between its marks, so its centre is a mean and needn't be a level. Weight in a distant band can pull a mark far out, and the centre too.", "Densities of states are of both spins, and are converged to about 5%, except beside narrow peaks and in dips. Those at the Fermi level are averaged over about 0.1 eV, so beside a steep edge they take in its tail.", "The rest of the states lies in shells that aren't named, such as most elements' outer s, or in no orbital, as between the atoms. Most metals' empty p shells aren't projected on, so their neighbours' counts and shares take in part of that weight."], "structure": {"cell": {"a": 4.187, "c": 3.98}, "sites": [["Mg", "1a", 0, 0, 0], ["Ga", "2e", 0, 0.5, 0.5], ["Al", "1c", 0.5, 0.5, 0]], "relaxed_in": "r²SCAN", "starting_structure": "a calculated one from the Alexandria database"}, "values": {"filled_shells": {"Ga 4s": {"electrons_per_atom": 1.3, "centre_eV": -5.9, "lower_mark_eV": -9.9, "upper_mark_eV": -1.2}, "Ga 4p": {"electrons_per_atom": 2.3, "centre_eV": -3.83, "lower_mark_eV": -8.4, "upper_mark_eV": -0.8}, "Al 3p": {"electrons_per_atom": 2.1, "centre_eV": -4.28, "lower_mark_eV": -9.0, "upper_mark_eV": -0.8}}, "states_at_the_fermi_level_per_eV_per_atom": 0.34, "mean_states_per_eV_per_atom_in_ranges_from_the_fermi_level": {"−1.5 to 0 eV": 0.33, "−0.3 to 0 eV": 0.33, "0 to 0.3 eV": 0.35, "0 to 1.5 eV": 0.37}, "shares_at_the_fermi_level_percent": {"Ga 4p": 42, "Al 3p": 18, "Ga 4s": 17, "the rest": 22}, "states_at_the_fermi_level_per_eV_per_atom_of_its_element": {"Ga 4s": 0.12, "Ga 4p": 0.29, "Al 3p": 0.25}}, "ground_state": {"method": "r²SCAN", "program": "our DFT code", "energy_above_hull_meV_per_atom": 87, "magnetic_order": "none"}, "notes_on_the_results": {"notes": ["Within 1.5 eV of the Fermi level the density of states, per eV and atom and averaged over about 0.1 eV, is highest (0.40) at the upper end of that range. Within 1.5 eV of the Fermi level it is lowest (0.32) at −1.25 eV.", "The remaining notes are on the crystal's structure and ground state.", "Another structure of this formula, one from Alexandria in space group Pnma, lies 37 meV per atom below the crystal."]}, "run_times": {"this_property": ["Our DFT code, r²SCAN single point with density of states (4 atoms, 9×9×9 k-mesh, 4,352-point k-mesh for the density of states): 20 s on 4 vCPUs (Intel Xeon)."]}}